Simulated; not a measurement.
{"formula": "NbRuZn4", "space_group": "F-43m", "property": "Bader charges", "method": {"name": "r²SCAN, with Bader's analysis of the density", "program": "our DFT code", "known_error": "In our tests on over 100 crystals, our DFT code's and VASP's mean charges of an element differed by 0.01 e in the median, and by about 0.3 e at most, in perchlorates, where our DFT code's match a calculation with all the electrons."}, "notes": ["A Bader charge is not an oxidation state: in a salt it's usually smaller, and in an alloy it also counts how the atoms share the space.", "Our own script averages the atoms' charges, and gives any maximum of the density on a bond between two like atoms of a non-metal or metalloid to those atoms.", "Electrons between the atoms, as in an electride, count as an atom's unless the density has a maximum there."], "values": {"mean_charges_e": {"Nb": 1.07, "Ru": -0.6, "Zn": -0.12}, "mean_basin_volumes_Å3": {"Nb": 14.9, "Ru": 18.7, "Zn": 12.3}}, "structure": {"cell": {"a": 6.916}, "sites": [["Nb", "4a", 0, 0, 0], ["Ru", "4c", 0.25, 0.25, 0.25], ["Zn", "16e", 0.6249, 0.6249, 0.6249]], "relaxed_in": "r²SCAN", "starting_structure": "a calculated one from the Alexandria database"}, "ground_state": {"method": "r²SCAN", "program": "our DFT code", "energy_above_hull_meV_per_atom": 72, "magnetic_order": "none"}, "run_times": {"this_property": ["Our DFT code, r²SCAN single point with Bader charges (6 atoms, 10×10×10 k-mesh): 10 s on 4 vCPUs (Intel Xeon)."]}}